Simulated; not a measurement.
{"material": "amorphous SiO₂/largely crystalline HfO₂ with an oxide layer of 50% Ba and 50% La, at 3.6×10¹⁴ cations/cm²", "family": "thinner and thicker dipole layers between amorphous silica and largely crystalline hafnia", "design": {"dopant": "La", "codopant": "Ba", "share": 50, "cations": 4}, "added_cations_1e14_per_cm2": {"Ba": 1.81, "La": 1.81}, "method": "Learned potentials made this structure. NEP89 quenched the two films, and PET-MAD relaxed them, and then, with every mass set to 25 u, melted the middle of the stack at 5000 K, held it at 3200 K for 4.5 ps, cooled it to 1400 K in 9 ps and then to 100 K, and relaxed it. r²SCAN at 500 eV (PAW, Γ point, dipole correction) then relaxed it for up to 12 steps, towards 0.12 eV/Å. Atoms tagged 0 stayed where the potentials put them, and those tagged 2 moved as one body. The undoped stacks' and crystalline oxides' values were calculated beforehand in the DFT code, with the same PAW files. A threshold shift is the vacuum step of a blank, which is the same stack with a layer of HfO₂, less this stack's. The blank's layer has as many cations as this one. What HSE06 adds to the blank is taken from a blank with eight. No cell was tested for whether bonds still join the silica to the hafnia.", "check_against_measurements": "At this dose the method failed its check. With La, Al and Y, mean shifts from the blank were 0.165 V off, where predicting no shift gives 0.166, though the three came out in the measured order. From the stack with no layer, which wasn't the check's zero, they were 0.05 V off. The measured values were interpolated or scaled from other doses, and the other elements and quantities are unchecked at this one. No measured shift was compared for Ba. Measured with La alone, in other stacks: −55 mV for each 10¹⁴/cm² (Suarez-Segovia et al., IEEE Electron Device Letters), and −0.35 V from a cap of unknown dose (Sato et al., VLSI Symposium 2008).", "limits": "There is no silicon channel, gate metal or fixed charge, and the layer was put at the interface by hand. The potentials have no explicit long-range electrostatics. PET-MAD's energies favour large dipoles more than r²SCAN's do, so it probably exaggerates differences between layers. The slab's free faces can set its gap. The melt's height is fixed by an assumed volume for each oxide, which the added thickness mostly repeats.", "note": "This is one small glass. Its step scatters from glass to glass by 0.6 to 1.2 V, depending on the layer, so only the mean of many is a prediction. A state's shares are as the DFT code divides it among the atoms, and another division would give other shares.", "zero_of_the_shifts": "The blank only adds HfO₂ to HfO₂, which should shift nothing, yet its vacuum step lies 0.21 ± 0.05 V from that of the stack with no layer, for an unknown cause. So the zero of these shifts is unsure by about that much, and those from the blank were mostly more negative than the measured ones.", "threshold_shift_of_all_cells_V": {"mean": -0.642, "standard_error": 0.069, "cells": 128, "mean_from_the_stack_with_no_layer": -0.429}, "r2SCAN": {"vacuum_step_hafnia_less_silica_eV": 0.137, "slab_gap_eV": 4.11, "highest_filled_state_shares": {"O": 0.95, "Si": 0.0, "Hf": 0.04, "Ba": 0.0, "La": 0.0}, "lowest_empty_state_shares": {"O": 0.61, "Si": 0.14, "Hf": 0.11, "Ba": 0.04, "La": 0.09}, "threshold_shift_V": -1.924, "largest_force_left_eV_per_angstrom": 0.082, "dopants": {"Ba": {"effective_coordination_number": 5.25, "oxygen_bond_angstrom": 2.682, "share_of_its_oxygens_on_Si": 0.54, "share_of_its_oxygens_on_Hf": 0.46}, "La": {"effective_coordination_number": 6.18, "oxygen_bond_angstrom": 2.508, "share_of_its_oxygens_on_Si": 0.53, "share_of_its_oxygens_on_Hf": 0.53}}, "Si_O_Si_bridges": 44, "oxygens_on_one_Si": 8, "O_O_bonds": 0}, "structure_from_the_learned_potentials": {"cell_angstrom": [10.5, 10.5, 28.0], "elements": "O O O O O Si Si O Si Si Si Si O O O O O O Si O O O Si O Si Si O Si Si O O O O O O Si O O O O Si O O O O Si Si Si O O O Si Si Si O O O O O O O Si O O O Si O O Si Si O O Hf O O O Hf Hf O O O O Hf O O Hf O O Hf O Hf O O O Hf O O O O O Hf Hf O O O O O O O Hf O O O O O O O Hf Hf Hf Hf O O O O O Hf O O Hf Hf O O Hf Hf O O Hf Hf O Hf Hf O O Ba O O La La O O O Ba", "tags": "000111011101001011000011101100111010001100010100101011000010011110001111122112112121112111222211122221122222211211121122211122222212112112111221111111111", "positions_angstrom": [[0.65, 7.372, 8.637], [7.923, 1.244, 8.866], [8.606, 9.774, 5.853], [2.447, 3.75, 10.721], [2.487, 10.159, 11.339], [7.812, 6.717, 10.051], [7.054, 9.508, 6.295], [6.584, 7.207, 10.969], [7.971, 2.848, 9.224], [6.289, 7.593, 12.554], [3.577, 5.791, 7.228], [3.861, 1.878, 13.232], [9.646, 9.429, 8.16], [1.666, 3.479, 5.301], [8.942, 7.888, 10.127], [0.365, 2.667, 7.399], [0.188, 3.943, 12.143], [8.57, 5.453, 10.76], [6.63, 6.561, 7.031], [2.725, 1.775, 6.922], [2.504, 6.864, 6.628], [7.392, 6.573, 8.475], [1.516, 2.973, 11.801], [0.859, 1.625, 11.158], [8.512, 7.486, 14.757], [6.426, 0.661, 8.603], [5.709, 0.614, 10.039], [9.888, 4.499, 10.764], [10.016, 9.482, 6.592], [9.395, 3.806, 5.528], [9.303, 3.141, 10.099], [9.438, 6.166, 14.849], [3.473, 0.276, 13.582], [0.58, 0.2, 6.409], [7.025, 1.623, 12.164], [1.262, 1.297, 7.412], [8.175, 3.65, 7.841], [7.003, 2.709, 5.602], [6.552, 3.101, 10.028], [2.856, 6.346, 11.202], [0.353, 3.848, 6.252], [1.536, 0.612, 8.841], [5.041, 6.431, 7.319], [4.464, 2.154, 11.732], [3.737, 4.37, 6.482], [2.287, 9.803, 12.951], [5.783, 1.675, 5.911], [3.136, 2.977, 5.917], [2.495, 5.732, 13.77], [4.432, 2.27, 5.184], [4.922, 2.116, 14.381], [7.929, 3.869, 6.254], [2.243, 5.273, 10.143], [1.342, 0.271, 10.402], [6.676, 9.743, 7.868], [6.801, 7.912, 6.126], [5.627, 1.62, 7.545], [6.175, 0.134, 5.469], [4.931, 6.738, 12.932], [0.434, 5.36, 6.869], [0.163, 8.031, 6.176], [10.194, 8.49, 9.325], [0.251, 9.542, 10.435], [7.844, 7.414, 13.198], [2.379, 2.657, 13.147], [0.928, 6.899, 7.082], [2.892, 5.455, 8.659], [7.207, 5.324, 6.144], [5.939, 1.923, 11.075], [3.263, 6.727, 12.784], [0.592, 5.291, 10.025], [2.766, 8.267, 13.12], [10.403, 2.548, 17.391], [1.55, 0.122, 20.803], [10.294, 8.227, 22.813], [4.92, 8.977, 16.911], [9.929, 0.323, 15.087], [3.297, 1.539, 21.287], [1.615, 8.93, 17.08], [9.014, 0.914, 16.937], [6.798, 0.169, 22.758], [7.094, 7.928, 15.479], [10.295, 6.787, 21.29], [8.522, 6.79, 17.378], [3.188, 6.546, 19.129], [8.619, 5.111, 18.612], [5.046, 7.902, 21.0], [10.115, 9.262, 18.566], [3.315, 2.528, 17.532], [3.348, 1.253, 19.156], [5.046, 9.375, 22.388], [8.557, 5.373, 20.804], [3.296, 0.169, 22.76], [8.543, 7.899, 21.002], [10.404, 7.701, 17.313], [3.253, 3.941, 19.038], [8.168, 0.299, 14.353], [6.792, 8.228, 22.816], [5.046, 2.653, 20.996], [6.798, 5.418, 22.759], [5.047, 4.124, 22.387], [1.557, 5.106, 18.695], [5.994, 9.15, 12.816], [10.299, 5.418, 22.763], [3.297, 5.42, 22.761], [3.297, 8.229, 22.814], [8.558, 0.122, 20.804], [1.549, 5.372, 20.804], [10.299, 0.167, 22.761], [6.592, 7.615, 17.42], [1.524, 6.401, 16.999], [8.547, 2.65, 21.001], [3.342, 9.251, 18.913], [10.458, 2.258, 15.236], [6.8, 1.207, 19.152], [1.546, 7.9, 21.003], [6.884, 4.114, 18.512], [1.537, 10.339, 18.654], [3.295, 6.79, 21.289], [6.794, 6.789, 21.29], [1.547, 9.374, 22.389], [4.69, 3.842, 16.994], [4.926, 6.467, 17.21], [10.306, 1.283, 19.152], [5.051, 0.126, 20.803], [10.298, 2.978, 22.811], [8.547, 9.373, 22.389], [6.795, 2.979, 22.812], [1.549, 2.65, 21.0], [1.549, 4.124, 22.388], [8.51, 0.122, 18.734], [3.299, 2.978, 22.813], [1.604, 1.193, 17.207], [5.075, 5.003, 18.648], [6.796, 1.54, 21.288], [10.383, 3.965, 18.985], [4.852, 1.133, 17.015], [8.55, 4.124, 22.388], [3.277, 7.783, 17.531], [6.97, 9.321, 18.392], [5.09, 10.467, 18.59], [10.298, 1.537, 21.287], [5.048, 5.375, 20.802], [9.08, 4.019, 16.892], [8.352, 10.171, 11.832], [9.587, 8.62, 15.462], [0.837, 10.179, 13.593], [5.752, 10.251, 14.806], [0.731, 4.728, 14.876], [10.431, 6.548, 19.086], [1.616, 3.742, 16.996], [6.688, 6.549, 19.179], [6.842, 2.955, 16.096]]}, "structure_after_r2SCAN": {"cell_angstrom": [10.5, 10.5, 28.0], "elements": "O O O O O Si Si O Si Si Si Si O O O O O O Si O O O Si O Si Si O Si Si O O O O O O Si O O O O Si O O O O Si Si Si O O O Si Si Si O O O O O O O Si O O O Si O O Si Si O O Hf O O O Hf Hf O O O O Hf O O Hf O O Hf O Hf O O O Hf O O O O O Hf Hf O O O O O O O Hf O O O O O O O Hf Hf Hf Hf O O O O O Hf O O Hf Hf O O Hf Hf O O Hf Hf O Hf Hf O O Ba O O La La O O O Ba", "tags": "000111011101001011000011101100111010001100010100101011000010011110001111122112112121112111222211122221122222211211121122211122222212112112111221111111111", "positions_angstrom": [[0.65, 7.372, 8.637], [7.923, 1.244, 8.866], [8.606, 9.774, 5.853], [2.44, 3.667, 10.646], [2.564, 10.017, 11.193], [7.829, 6.663, 10.036], [7.054, 9.508, 6.295], [6.545, 7.101, 10.875], [7.989, 2.844, 9.224], [6.347, 7.488, 12.468], [3.577, 5.791, 7.228], [3.873, 1.802, 13.19], [9.646, 9.429, 8.16], [1.666, 3.479, 5.301], [8.938, 7.848, 10.108], [0.365, 2.667, 7.399], [0.218, 3.865, 12.101], [8.596, 5.394, 10.713], [6.63, 6.561, 7.031], [2.725, 1.775, 6.922], [2.504, 6.864, 6.628], [7.392, 6.573, 8.475], [1.541, 2.897, 11.757], [0.899, 1.527, 11.175], [8.663, 7.273, 14.509], [6.426, 0.661, 8.603], [5.742, 0.622, 10.051], [9.926, 4.461, 10.743], [10.016, 9.482, 6.592], [9.395, 3.806, 5.528], [9.354, 3.107, 10.053], [9.541, 5.928, 14.506], [3.505, 0.188, 13.442], [0.58, 0.2, 6.409], [7.057, 1.681, 12.168], [1.262, 1.297, 7.412], [8.175, 3.65, 7.841], [7.003, 2.709, 5.602], [6.575, 3.115, 10.015], [2.957, 6.255, 11.171], [0.353, 3.848, 6.252], [1.536, 0.612, 8.841], [5.041, 6.431, 7.319], [4.484, 2.152, 11.708], [3.737, 4.37, 6.482], [2.386, 9.655, 12.809], [5.783, 1.675, 5.911], [3.136, 2.977, 5.917], [2.61, 5.599, 13.709], [4.432, 2.27, 5.184], [4.886, 2.012, 14.374], [7.929, 3.869, 6.254], [2.276, 5.217, 10.14], [1.365, 0.198, 10.385], [6.676, 9.743, 7.868], [6.801, 7.912, 6.126], [5.627, 1.62, 7.545], [6.175, 0.134, 5.469], [5.044, 6.589, 12.918], [0.434, 5.36, 6.869], [0.163, 8.031, 6.176], [10.182, 8.472, 9.322], [0.242, 9.51, 10.427], [7.952, 7.335, 12.967], [2.403, 2.605, 13.103], [0.928, 6.899, 7.082], [2.892, 5.455, 8.659], [7.207, 5.324, 6.144], [5.966, 1.949, 11.077], [3.381, 6.597, 12.751], [0.626, 5.288, 10.039], [2.928, 8.156, 13.043], [10.65, 2.21, 17.175], [1.789, -0.263, 20.554], [10.534, 7.842, 22.564], [5.119, 8.632, 16.695], [10.014, 0.064, 14.887], [3.536, 1.154, 21.037], [1.838, 8.582, 16.853], [9.205, 0.644, 16.736], [7.038, -0.216, 22.508], [7.242, 7.626, 15.256], [10.534, 6.402, 21.04], [8.741, 6.47, 17.108], [3.406, 6.169, 18.879], [8.87, 4.793, 18.36], [5.285, 7.517, 20.75], [10.323, 8.929, 18.31], [3.577, 2.192, 17.256], [3.585, 0.888, 18.881], [5.286, 8.99, 22.139], [8.797, 4.988, 20.554], [3.536, -0.216, 22.51], [8.783, 7.514, 20.752], [10.608, 7.381, 17.087], [3.499, 3.571, 18.777], [8.222, 0.091, 14.212], [7.032, 7.843, 22.566], [5.285, 2.268, 20.747], [7.037, 5.033, 22.509], [5.286, 3.74, 22.137], [1.796, 4.74, 18.456], [6.024, 9.039, 12.691], [10.539, 5.033, 22.514], [3.536, 5.035, 22.512], [3.537, 7.844, 22.564], [8.797, -0.263, 20.554], [1.788, 4.987, 20.555], [10.538, -0.218, 22.512], [6.81, 7.272, 17.19], [1.702, 6.05, 16.757], [8.786, 2.266, 20.752], [3.562, 8.879, 18.689], [10.606, 1.965, 15.007], [7.017, 0.843, 18.925], [1.785, 7.515, 20.753], [7.172, 3.766, 18.194], [1.767, 9.998, 18.404], [3.534, 6.405, 21.039], [7.033, 6.404, 21.04], [1.786, 8.99, 22.139], [4.98, 3.484, 16.77], [5.155, 6.118, 16.985], [10.549, 0.92, 18.907], [5.291, -0.259, 20.554], [10.538, 2.593, 22.561], [8.786, 8.988, 22.139], [7.034, 2.594, 22.563], [1.789, 2.265, 20.75], [1.788, 3.739, 22.139], [8.722, -0.218, 18.506], [3.538, 2.593, 22.563], [1.824, 0.851, 16.95], [5.336, 4.634, 18.398], [7.035, 1.156, 21.038], [10.611, 3.598, 18.758], [5.125, 0.769, 16.782], [8.789, 3.739, 22.138], [3.486, 7.422, 17.306], [7.196, 8.976, 18.142], [5.312, 10.104, 18.381], [10.537, 1.152, 21.037], [5.287, 4.99, 20.553], [9.435, 3.8, 16.599], [8.284, 10.137, 11.71], [9.735, 8.37, 15.243], [0.912, 9.963, 13.395], [5.764, 10.047, 14.758], [0.838, 4.472, 14.768], [10.652, 6.199, 18.834], [1.865, 3.393, 16.763], [6.948, 6.168, 18.925], [7.143, 2.797, 15.679]]}, "run_times": ["melt and quench of 2 cells with the learned potential PET-MAD, 64 runs (153 atoms): 1,863 to 4,908 s each on 4 vCPUs (AMD EPYC, Intel Xeon).", "r²SCAN relaxation, 128 runs (153 atoms): 119 to 816 s each on 16 vCPUs (AMD EPYC, Intel Xeon).", "HSE06 single point, 4 runs (153 atoms): 329 to 444 s each on 16 vCPUs (AMD EPYC)."]}